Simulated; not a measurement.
{"formula": "BaCuO2", "space_group": "P4/mmm", "property": "relaxed structure and formation energy", "method": {"name": "r²SCAN+U (U = 3 eV on Cu)", "program": "our DFT code", "known_error": "On oxides, oxysalts and halides of mono- and divalent Cu in our tests, each left out of the fit of its elements' energies, it missed measured formation enthalpies by 0.02 eV per atom on average. Its competing phases and elements may have used any of our builds. Put on one zero, their energies agreed within 0.13 meV per atom in nine of ten, but about one magnetic run in fifty ended in another state."}, "notes": ["A learned potential took the relaxation's first steps, and DFT finished it. No distortion of lower symmetry was looked for, except any that an order of spins or orbitals brings, so the crystal may be unstable against one.", "The hull is built from a list of measured and predicted phases of these elements, in the same method. Most of those were relaxed by a learned potential and then loosely by DFT, which in a few left the potential's cell as it was.", "The energies of the metals with a U, and of O₂, F₂ and Cl₂, each have a shift that is fitted to measured formation enthalpies.", "The formation energy is relative to bcc Ba, Cu's fitted energy and O₂'s fitted energy.", "The relaxed crystal is itself among the listed phases, one from the Materials Project.", "Its gap is called direct or indirect in the zone of the magnetic cell, which is twice as large as the crystal's primitive cell and folds its bands.", "In our tests on ten oxides and oxychlorides of divalent Cu, the gap in r²SCAN with a U missed measured ones by 0.4 eV on average, and was from 1.0 too narrow to 0.4 too wide.", "r²SCAN+U can choose the wrong magnetic order, or give one to a crystal that really has none."], "caution": "Some of these results are doubtful; see the notes after them.", "structure": {"cell": {"a": 3.986, "c": 3.812}, "sites": [["Ba", "1a", 0, 0, 0], ["Cu", "1d", 0.5, 0.5, 0.5], ["O", "2e", 0, 0.5, 0.5]], "relaxed_in": "r²SCAN+U (U = 3 eV on Cu)", "before_relaxation": {"source": "a calculated one from the Alexandria database", "space_group": "P4/mmm", "cell": {"a": 4.025, "c": 3.877}, "sites": [["Ba", "1a", 0, 0, 0], ["Cu", "1d", 0.5, 0.5, 0.5], ["O", "2e", 0, 0.5, 0.5]]}}, "values": {"formation_energy_eV_per_atom": -1.848, "energy_above_hull_meV_per_atom": 65, "band_gap_eV": 0.47, "gap_is_direct": false, "least_direct_gap_eV": 1.03, "density_g_per_cm3": 6.38, "volume_Å3_per_atom": 15.14, "magnetic_order": "antiferromagnetic", "kind_of_order_is_decided_in_this_method": true, "net_moment_μB_per_formula_unit": 0.0, "dimensions_of_bonding": 3, "is_polar": false, "nearest_neighbours_Å": {"Cu–O": 1.99, "Ba–O": 2.76}, "neighbours": {"Ba": "8 O at 2.76 Å [distorted BaO₈ cube]", "Cu": "4 O at 1.99 Å [CuO₄ square]", "O": "2 Cu at 1.99 Å (180° apart) and 4 Ba at 2.76 Å"}, "shortest_distances_of_other_pairs_Å": {"Ba–Cu": 3.4, "Ba–Ba": 3.81, "Cu–Cu": 3.81}, "lowest_mixture_of_other_formulas": [{"formula": "Ba2CuO3", "space_group": "Immm", "share_of_atoms": 0.5, "formation_energy_eV_per_atom": -2.245, "structure_is_from": "the Materials Project"}, {"formula": "BaCu2O3", "space_group": "Cmmm", "share_of_atoms": 0.5, "formation_energy_eV_per_atom": -1.534, "structure_is_by_analogy": true}], "energy_above_that_mixture_meV_per_atom": 41}, "repeats": [{"of": "relaxation and ground state", "report": ["VASP relaxed BaCuO₂ again in r²SCAN+U, from our DFT code's structure and magnetic order, with VASP's own PAW files. Our DFT code's values are in brackets.", "It has space group P4/mmm, with a = 3.982 Å (3.986 Å), c = 3.813 Å (3.812 Å).", "Formation energy: −1.817 eV per atom (−1.848).", "Volume: 15.12 Å³ per atom (15.14).", "Gap: 0.88 eV (0.47).", "Largest site moment: 0.59 μB (0.52).", "VASP's U acts within its atomic spheres, on other orbitals than our DFT code's, so the codes differ more than they would without a U. In our tests VASP's gaps were 0.1 to 0.4 eV larger with divalent Cu, and up to 0.3 smaller with monovalent. It bound monovalent Cu more weakly against divalent, by 0.3 to 0.5 eV for each Cu atom, where our DFT code matches the measured enthalpies by which its U was chosen. VASP's fitted energies for Cu and O were matched to our DFT code's results, so the formation energies agree partly by construction.", "The repeat ended in the magnetic order that it was started in.", "VASP can't search for the lowest filling of the d orbitals, so it was started from the one that our DFT code found, and kept that. Started from free atoms instead, it finds the same filling."], "run_times": {"this_calculation": ["The learned potential PET-OMat, finite-difference Hessian to precondition DFT's relaxation (8 atoms): 9 s on 4 vCPUs (Intel Xeon)."]}}], "notes_on_the_results": {"notes": ["Through its 8 O, Ba shares faces with 2 Ba, edges with 4 Ba and 8 Cu, and corners with 8 Ba. Through its 4 O, Cu shares edges with 8 Ba, and corners with 4 Cu (Cu–O–Cu 180°).", "The crystal lies 65 meV per atom above another structure of this formula, one from the Materials Project in space group Cmcm. That structure has a formation energy of −1.914 eV per atom and 16.5 Å³ per atom, and is listed with 8 atoms in its primitive cell. On its own mesh of k-points, that structure's gap is 1.6 eV in r²SCAN+U (a full calculation may find another magnetic order, and a gap that differs by about 1 eV).", "Occupations of the d shells' natural orbitals, out of 1 for each spin, with U = 3 eV on Cu: Cu, majority 1.00 × 3, 0.97 × 2 and minority 1.00 × 3, 0.97, 0.49.", "The electrons with a U may settle in several states, and this is the lowest that a search found in this cell."]}, "run_times": {"relaxation_and_ground_state": ["The learned potential PET-MAD, first guess at the structure, which DFT may not use (4 atoms): 15 s on 4 vCPUs (AMD EPYC).", "Our DFT code, r²SCAN+U single point, 16 runs: from 5 s (4 atoms, 128 k-points, spin-polarised) to 25 s (8 atoms, 216 k-points, spin-polarised, light settings) on 4 vCPUs (Intel Xeon), summing to 2.7 min.", "Our DFT code, r²SCAN+U relaxation, 4 runs (4 atoms, 588 k-points, spin-polarised): from 18 s (4 steps) to 25 s (5 steps) on 4 vCPUs (Intel Xeon), summing to 84 s.", "Our DFT code, r²SCAN+U relaxation, 4 runs (4 atoms, 3,528 k-points, spin-polarised, 4 steps): 22 to 33 s each on 16 vCPUs, summing to 2.0 min.", "Our DFT code, r²SCAN+U search for the lowest filling of the orbitals, 3 runs (spin-polarised, light settings): from 3 s (4 atoms, 36 k-points) to 6 s (8 atoms, 3×3×3 k-mesh) on 4 vCPUs (Intel Xeon), summing to 12 s.", "Our DFT code, r²SCAN+U single point with band energies (8 atoms, 7×7×7 k-mesh, bands at 108 k-points, spin-polarised): 8 s on 16 vCPUs (Intel Xeon).", "Our DFT code, r²SCAN+U single point with band energies (8 atoms, 7×7×7 k-mesh, bands at 19 k-points, spin-polarised): 27 s on 4 vCPUs (Intel Xeon).", "Together these used 54 vCPU-minutes."]}}